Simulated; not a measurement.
{"formula": "LaSc2Ga2", "space_group": "I4/mmm", "property": "magnetic ground state among collinear orders", "method": {"name": "r²SCAN", "program": "dft", "known_error": "On metals with no moment on V to Ni or in an f shell in our tests, it told rightly whether a magnet has a net moment or is an antiferromagnet in 4 of 7, gave moments to 7 of 18 that have no magnetic order, and made weak magnets' moments several times too large. Its competing phases and elements may have used any of our builds. Put on one zero, their energies agreed within 0.13 meV per atom in nine of ten, but about one magnetic run in fifty ended in another state."}, "notes": ["The moments are spins alone, and a site's is that within a sphere whose radius is about 0.4 of its atom's shortest bond."], "caution": "Some of these results are doubtful; see the notes after them.", "values": {"magnetic_order": "antiferromagnetic", "kind_of_order_is_decided_in_this_method": false, "net_moment_μB_per_formula_unit": 0.0, "site_moments_μB": {"Sc": [0.18, -0.18]}, "list_of_orders": [{"order": "the ground state's order (spins opposed in all of the Sc–Sc pairs at 6.14 Å)", "energy_meV_per_magnetic_atom": -2.7}, {"order": "no moments", "energy_meV_per_magnetic_atom": 0}]}, "structure": {"cell": {"a": 4.456, "c": 12.208}, "sites": [["La", "2a", 0, 0, 0], ["Sc", "4d", 0, 0.5, 0.25], ["Ga", "4e", 0, 0, 0.3969]], "relaxed_in": "r²SCAN", "starting_structure": "a calculated one from the Alexandria database"}, "ground_state": {"method": "r²SCAN", "program": "dft", "energy_above_hull_meV_per_atom": 54}, "notes_on_the_results": {"notes": ["By their coarse meshes of k-points, the list's energies can be several meV off.", "The magnetic order is undecided, since the lowest states are too close to rank with confidence. The values are for one of them. Spins are parallel out to 4.46 Å, and opposed in all of the Sc–Sc pairs at 6.10 Å and in none at 6.30 Å. The spins form alternating (001) layers, 6.1 Å apart. Only some starts reach its moments, and DFT often gives such a metal moments that the real one lacks, so this one's may not be real.", "This is the lowest state found from nine collinear starts. The list's distances and energies, per Sc, are from rougher runs with fewer k-points, on the structure relaxed from parallel spins. With the two compared states relaxed and with the full k-points, this state lies 3.3 meV per Sc below the state without moments."]}}